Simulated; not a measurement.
{"formula": "Mn6CoIr", "space_group": "Amm2", "property": "magnetic ground state among collinear orders", "method": {"name": "r²SCAN", "program": "dft", "known_error": "On metals of V to Ni other than oxides and halides in our tests, it told rightly whether a magnet has a net moment or is an antiferromagnet in 82 of 96, made strong magnets' net moments 14% too large on average, and gave moments to 13 of 22 that have no magnetic order. Its competing phases and elements may have used any of our builds. Put on one zero, their energies agreed within 0.13 meV per atom in nine of ten, but about one magnetic run in fifty ended in another state."}, "notes": ["The moments are spins alone, and a site's is that within a sphere whose radius is about 0.4 of its atom's shortest bond.", "A label such as Mn3 counts that element's sites, in the structure's order.", "The values with spin–orbit coupling rest on a further run, with no atom moved and the spins started along c. All the others leave it out.", "The polarisation is averaged over about 0.1 eV.", "Moments that are too large can reverse the polarisation's sign, as they do in iron.", "r²SCAN puts the magnetic metals Cr, Fe and Co too low in energy beside many of their compounds, so one that has been made can seem unstable, most of all where that element is among its competing phases.", "In our tests r²SCAN made most magnetic metals' net moments too large, a few by over half. A weak moment can be several times too large, and even a large one may not be real.", "r²SCAN's large moments on Mn made several metals' volumes over 5% too large in our tests."], "caution": "Some of these results are doubtful; see the notes after them.", "structure": {"cell": {"a": 4.354, "b": 5.634, "c": 8.869}, "sites": [["Mn", "2a", 0, 0, 0], ["Mn", "2b", 0.5, 0, 0.3161], ["Mn", "4d", 0, 0.2411, 0.2645], ["Mn", "4e", 0.5, 0.2493, 0.5538], ["Co", "2a", 0, 0, 0.5257], ["Ir", "2b", 0.5, 0, 0.7992]], "relaxed_in": "r²SCAN", "starting_structure": "a calculated one from the Open Quantum Materials Database"}, "values": {"magnetic_order": "ferrimagnetic", "kind_of_order_is_decided_in_this_method": false, "net_moment_μB_per_formula_unit": 8.64, "magnetisation_T": 0.93, "site_moments_μB": {"Mn3": 3.56, "Mn1": -3.71, "Mn4": 3.53, "Mn2": -3.64, "Co": 1.63, "Ir": 0.34}, "spin_polarisation_at_fermi_level_percent": 8, "with_spin_orbit": {"sizes_of_spin_moments_μB": {"Mn": {"from": 3.53, "to": 3.7}, "Co": 1.64, "Ir": 0.33}, "net_spin_moment_μB_per_formula_unit": 8.66}, "without_it_on_the_same_k_points": {"sizes_of_spin_moments_μB": {"Mn": {"from": 3.54, "to": 3.71}, "Co": 1.64, "Ir": 0.35}, "net_spin_moment_μB_per_formula_unit": 8.69}, "list_of_orders": [{"order": "the ground state's order (spins opposed in 1/3 of the Co–Mn pairs at 2.59 Å, 2/3 of the Mn–Mn pairs at 2.68 Å and 1/3 of the Co–Mn pairs at 2.76 Å)", "energy_meV_per_magnetic_atom": -104}, {"order": "spins opposed in 1/3 of the Co–Mn pairs at 2.59 Å, 2/3 of the Mn–Mn pairs at 2.68 Å and 2/3 of the Co–Mn pairs at 2.76 Å (1.1 μB on Co)", "energy_meV_per_magnetic_atom": -71}, {"order": "spins opposed in 2/3 of the Co–Mn pairs at 2.59 Å, 2/3 of the Mn–Mn pairs at 2.68 Å and 1/3 of the Co–Mn pairs at 2.76 Å (0.6 μB on Co)", "energy_meV_per_magnetic_atom": -66}, {"order": "spins opposed in none of the Co–Mn pairs at 2.59 Å, all of the Mn–Mn pairs at 2.68 Å and all of the Co–Mn pairs at 2.76 Å (1.2 μB on Co)", "energy_meV_per_magnetic_atom": 0}]}, "ground_state": {"method": "r²SCAN", "program": "dft", "energy_above_hull_meV_per_atom": 46}, "notes_on_the_results": {"notes": ["By their coarse meshes of k-points, the list's energies can be several meV off.", "The crystal's relaxation began in space group P-6m2 with 8 atoms in the primitive cell, and didn't keep that symmetry.", "The magnetic order is undecided, since the runs disagree on how the lowest states rank. One of them has a net moment of 7.9 μB per formula unit, and the values are for another. Spins are opposed in all of the Mn2–Mn4 pairs at 2.53 Å and in all of the Mn1–Mn3 pairs at 2.55 Å.", "This is the lowest state found from 30 collinear starts. The list's distances and energies, per Mn or Co atom, are from rougher runs with fewer k-points, on the structure relaxed from parallel spins. With the two compared states relaxed and with the full k-points, this state lies 199 meV per Mn or Co atom below the state that parallel spins led to. Some spins of a parallel start turned over by themselves, so there is no relaxed parallel state to compare with. One of the rougher runs did end with its spins parallel, at +105 on the list's scale. The list leaves out further states, from −61 up.", "By our own fit to the orders' energies, the couplings compete. So a non-collinear order, which this search leaves out, is likely to be lower."]}}